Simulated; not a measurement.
{"formula": "PuCl3", "space_group": "P6_3/m", "property": "magnetic ground state among collinear orders", "method": {"name": "r²SCAN+U (U = 1 eV on Pu)", "program": "dft", "known_error": "Our tests don't give its error for the magnetic order of a compound of Np or Pu, and it can choose the wrong order, or give one to a crystal that really has none."}, "notes": ["The moments are spins alone, and a site's is that within a sphere whose radius is about 0.4 of its atom's shortest bond.", "The values with spin–orbit coupling rest on a further run, with no atom moved and the spins started along c. All the others leave it out.", "The moments on plutonium are the spins alone, without the orbital moment, which opposes the spin and is usually as large or larger. The real moments on plutonium, and their order, may be quite different, or they may vanish. With five 5f electrons plutonium's real moment is about 1 μB at most, and with six it is zero, so a larger spin here doesn't mean a larger real moment."], "caution": "Some of these results are doubtful; see the notes after them.", "values": {"magnetic_order": "ferromagnetic", "kind_of_order_is_decided_in_this_method": true, "net_moment_μB_per_formula_unit": 5.0, "magnetisation_T": 0.57, "site_moments_μB": {"Pu": 4.8}, "with_spin_orbit": {"sizes_of_spin_moments_μB": {"Pu": 4.64}, "net_spin_moment_μB_per_formula_unit": 4.85}, "without_it_on_the_same_k_points": {"sizes_of_spin_moments_μB": {"Pu": 4.8}, "net_spin_moment_μB_per_formula_unit": 5.0}, "list_of_orders": [{"order": "parallel spins", "energy_meV_per_magnetic_atom": 0}, {"order": "spins opposed in none of the Pu–Pu pairs at 4.29 Å, none at 4.77 Å, half at 4.80 Å and half at 7.40 Å", "energy_meV_per_magnetic_atom": 0.9}, {"order": "spins opposed in none of the Pu–Pu pairs at 4.29 Å, all at 4.77 Å, none at 4.80 Å and all at 7.40 Å", "energy_meV_per_magnetic_atom": 1.5}, {"order": "spins opposed in none of the Pu–Pu pairs at 4.29 Å, none at 4.77 Å, all at 4.80 Å and all at 7.40 Å", "energy_meV_per_magnetic_atom": 2.3}, {"order": "spins opposed in all of the Pu–Pu pairs at 4.29 Å, half at 4.77 Å, half at 4.80 Å and half at 7.40 Å", "energy_meV_per_magnetic_atom": 2.6}]}, "structure": {"cell": {"a": 7.423, "c": 4.292}, "sites": [["Pu", "2c", "1/3", "2/3", 0.25], ["Cl", "6h", 0.3894, 0.0853, 0.25]], "relaxed_in": "r²SCAN+U (U = 1 eV on Pu)", "starting_structure": "a measured one from the Crystallography Open Database"}, "measured": ["The measured magnetic order is antiferromagnetic, down to 2.7 K, by magnetic susceptibility (Jones et al., The Journal of Chemical Physics, 1974).", "A real order can be non-collinear, or repeat over a longer distance than any of the few arrangements that are calculated."], "ground_state": {"method": "r²SCAN+U", "program": "dft", "energy_above_hull_meV_per_atom": 0}, "notes_on_the_results": {"notes": ["By their coarse meshes of k-points, the list's energies can be several meV off.", "This is the lowest state found from 13 collinear starts. The list's distances and energies, per Pu, are from rougher runs with fewer k-points, on the structure relaxed from parallel spins. With the full k-points, and relaxed only where that promised a gain, the best other state lies 0.9 meV per Pu higher. The list leaves out further states, from +2.4 up.", "An order of the f orbitals strains the crystal by up to 0.6% and shifts atoms by up to 0.03 Å, which is averaged out in the structure that is given. Before that averaging, Pu has 9 Cl at 2.89 to 2.93 Å.", "The electrons with a U may settle in several states, and this is the lowest that a search found in this cell. The orbitals with a U have less symmetry than the starting structure, and the atoms were free to follow. A run that starts from free atoms' orbitals, with high parallel spins, ends instead in a metal. That lies 96 meV per atom above the lowest state that a search of the orbitals finds, with both on a starting guess that a learned potential had relaxed and DFT hadn't."]}}